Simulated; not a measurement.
{"step": "MoO(NH2)Cl4* → MoO(HCl)(NH)Cl3*", "face": "β-Mo₂N(001)", "about": "Part of a network of reactions for the thermal atomic layer deposition of Mo2N on itself. The slab was cut from the crystal at rev-vdW-DF2's lattice (a = 4.244, c = 7.987 Å), and is 10.3 Å thick, with its lowest 67% of atoms held and Mo and N outermost. In rev-vdW-DF2 it had the lowest surface energy of 12 endings with the film's own formula, of 8 low-index faces that aren't polar, each in its smallest cell. In rev-vdW-DF2's tests of this slab with Cl, CO and an adatom, a finer k-mesh than the energies' moved an energy of adsorption by up to 0.03 eV (1.3%), a wider cell (where the site was the same) by 0.01 eV (0.4%), and more held layers by 0.01 eV (0.6%), where the percentages are of those energies' mean size. In rev-vdW-DF2 3.5% of the bulk crystal's phonon modes are imaginary, down to 125i cm⁻¹, so it may distort, though this slab didn't. By that functional's static energies this ending would take up more N wherever the film is stable, so a lone fragment here binds to a face that would probably be partly covered. Vibrations are taken on a rigid slab, so by the reduced mass the stretch of a bond to one of its N, other than H's, can be a quarter or more too low. The film is taken to be this form of the crystal, though it may grow in another, or be amorphous.", "method": "Plane-wave PAW DFT in our DFT code. rev-vdW-DF2 made the structures and vibrations, from starts that learned potentials proposed, and r²SCAN+rVV10, optB88-vdW and RPBE are single points on those structures. optB88-vdW is close kin to rev-vdW-DF2, so their agreement shows little, and RPBE has no dispersion, so it binds large fragments too weakly. A star marks what is adsorbed. Each fragment is alone in its cell on a clean face, where a film that grows is crowded and rough. Energies are electronic, with no zero-point energy unless they say so. The slab is Mo72N36, with its lowest 72 atoms held, in a cell of 1.08 nm² by 27.5 Å, with a dipole correction. Its k-mesh is 2×2 shifted for structures and 3×3 shifted for energies, which are extrapolated from a Gaussian smearing of 0.2 eV. Each energy had a search for lower electronic states. rev-vdW-DF2's also tested for a magnet, and the other methods have spin only where it found one. Wavenumbers are with the slab held still, so by the reduced mass the stretch of a bond to one of its atoms is too low, by up to about half where that atom is much the lighter. Reactants and products are each at their lowest found, and apart, from runs that aren't among those timed here. Atoms count as bonded within 1.22 times the sum of their covalent radii plus 0.1 Å, and hollows of different stacking aren't told apart.", "search": "The learned potential PET-MAD began 36 scans and 80 guesses with the bonds half made, and refined the lowest, which it also tried at 24 other places. Another learned potential climbed from 32 copies of the lowest tops. DFT tried 2 of the lowest paths, and a lower one may exist. Moves between sites and conformers are taken to be faster than the step. One calculator jumped between all these structures, which is the likely cause of any warning on its trajectory's energy.", "known_errors": ["Against 15 barriers of small molecules on Ru, Rh, Ir and NiAl, derived from measurements (three are those of functionals that match molecular beams, one of them RPBE), the mean absolute error was 0.41 eV (46% of the mean size) in rev-vdW-DF2, 0.50 (55%) in r²SCAN+rVV10, 0.35 (39%) in optB88-vdW and 0.16 (18%) in RPBE. On average rev-vdW-DF2 put the 7 from the gas 0.56 eV (77%) too low, the 5 splittings on the surface 0.29 eV (31%) too low and the 3 recombinations 0.28 eV (22%) too high. In rev-vdW-DF2, 29 differences between them of over 0.2 eV (0.87 on average) were 58% off, and 86% had the right sign. So rev-vdW-DF2 missed our pass mark (0.2 eV and 25%, with differences under 50% off and 85% right in sign). RPBE met it. Trends between faces are barely tested. No measured case had a halogen, a precursor or a large ligand, or was on Mo or a silicide.", "In all 26 whole reactions that were checked against tabulated enthalpies (of metal halides, carbonyls and RuO₄), all four methods put the way from the gaseous precursor to the film too far uphill, by a mean 1.6 to 1.9 eV a molecule (47% to 57% of the mean size). Their spread doesn't show this error, and how it's shared among the steps is unknown.", "A random 162 steps were searched again on PET-MAD alone, about three times as hard and from another seed. In rev-vdW-DF2 its top was over 0.1 eV lower (about 14% of a typical barrier) in 24, and that much higher in 11. Only 10 of the lower ones were converged saddles that lead to the products, and those were at most 0.5 eV lower.", "As a test of the program alone, VASP made r²SCAN+rVV10 single points on the same structures for 1099 steps of smaller fragments without spin. Its barriers differed from our DFT code's by a mean 0.004 eV (0.6% of their mean size), and by at most 0.03."], "outcome": "The top is a saddle that was converged on DFT's forces, with a negative curvature along its mode. DFT relaxations from its two sides gave the structures before and after it. Those could stop at 0.05 eV/Å, so either may be a shelf and no true minimum.", "top_above_the_reactants_eV": {"rev-vdW-DF2": 1.77, "r²SCAN+rVV10": 2.04, "optB88-vdW": 1.8, "RPBE": 1.79, "range": "0.27 eV, 15% of their mean size (0.27 eV without RPBE)"}, "reaction_energy_eV": {"rev-vdW-DF2": 1.09, "r²SCAN+rVV10": 1.29, "optB88-vdW": 1.05, "RPBE": 0.5, "range": "0.79 eV, 80% of their mean size (0.24 eV without RPBE)", "signs": "agree"}, "rates": {"about": "By transition-state theory, at kT/h over the highest in free energy of the top and the two sides, with no tunnelling, diffusion or count of equivalent paths. Where two fragments meet, a constant is per site, and is to be multiplied by both coverages. The adsorbate's atoms vibrate harmonically on a rigid slab, with imaginary modes and those under 50 cm⁻¹ raised to that, which understates the entropy of what is loosely bound.", "°C": [200, 300, 400], "forward": {"rev-vdW-DF2_zero_point_change_to_the_top_eV": -0.18, "rev-vdW-DF2_prefactor_over_the_top_at_300_°C_per_s": "2.1e+13", "log10_rate_constant_per_s": {"rev-vdW-DF2": [-3.7, -0.7, 1.5], "r²SCAN+rVV10": [-6.6, -3.1, -0.5], "optB88-vdW": [-4.0, -0.9, 1.3], "RPBE": [-4.0, -0.9, 1.3], "range": [2.9, 2.4, 2.0], "range_without_RPBE": [2.9, 2.4, 2.0]}}, "backward": {"rev-vdW-DF2_zero_point_change_to_the_top_eV": 0.01, "rev-vdW-DF2_prefactor_over_the_top_at_300_°C_per_s": "2.0e+12", "log10_rate_constant_per_s": {"rev-vdW-DF2": [4.9, 6.2, 7.1], "r²SCAN+rVV10": [4.1, 5.6, 6.6], "optB88-vdW": [4.2, 5.6, 6.6], "RPBE": [-1.6, 0.8, 2.6], "range": [6.5, 5.4, 4.5], "range_without_RPBE": [0.8, 0.6, 0.5]}}}, "in_rev-vdW-DF2": {"apart": {"MoO(NH2)Cl4*": "Mo to 3 Mo; Cl to 1 Mo (×3); N to 1 Mo; O to 4 Mo", "MoO(HCl)(NH)Cl3*": "Mo to 1 Mo; Cl to 1 Mo (×2); N to 2 Mo; O to 2 Mo"}, "along_the_path": {"before": {"eV_against_the_top_on_the_structures_mesh": -1.77, "parting_N6–H8_Å": 1.03, "forming_Cl4–H8_Å": 3.0, "bonded": "Mo to 3 Mo; Cl to 1 Mo (×3); N to 1 Mo; O to 4 Mo"}, "top": {"eV_against_the_top_on_the_structures_mesh": 0.0, "parting_N6–H8_Å": 2.05, "forming_Cl4–H8_Å": 1.33, "bonded": "Mo to 3 Mo; Cl to 1 Mo (×3); N to 1 Mo; O to 4 Mo"}, "after": {"eV_against_the_top_on_the_structures_mesh": -0.12, "parting_N6–H8_Å": 3.28, "forming_Cl4–H8_Å": 1.31, "bonded": "Mo to 3 Mo; Cl to 1 Mo (×3); N to 1 Mo; O to 4 Mo"}}, "at_the_top": {"bonds_to_the_slab_Å": {"Mo1–Mo(s)": [2.6, 2.77, 3.35], "Cl2–Mo(s)": [2.48], "Cl3–Mo(s)": [2.49], "Cl5–Mo(s)": [2.47], "N6–Mo(s)": [2.0], "O9–Mo(s)": [2.06, 2.19, 2.19, 2.24]}, "own_bonds_Å": {"Mo1–Cl2": 2.52, "Mo1–Cl3": 2.62, "Mo1–Cl4": 2.7, "Mo1–Cl5": 2.45, "Mo1–N6": 1.98, "N6–H7": 1.03, "Cl4–H8": 1.33, "Mo1–O9": 2.07}, "bader_charge_e": -2.22, "bader_charges_e": {"Mo1": 1.42, "Cl2": -0.56, "Cl3": -0.59, "Cl4": -0.3, "Cl5": -0.57, "N6": -1.16, "H7": 0.34, "H8": 0.34, "O9": -1.13}, "work_function_eV": {"clean": 4.15, "with_it": 4.24}, "d_band_centre_of_the_bonded_atoms_when_clean_eV": -0.33, "largest_move_of_a_slab_atom_Å": 0.56, "wavenumbers_cm-1": "277i 62 78 93 106 121 132 142 162 179 195 205 221 237 247 267 288 336 399 470 495 542 587 646 859 2424 3261", "structure_Å": "Mo1 0.00 0.00 1.80; Cl2 1.91 1.61 2.19; Cl3 1.89 -1.73 2.36; Cl4 -0.32 0.41 4.45; Cl5 -1.83 -1.61 2.08; N6 -1.27 1.52 1.84; H7 -2.18 1.52 2.33; H8 -0.65 1.52 3.79; O9 0.92 -0.24 -0.04; Mo(s) -0.99 -1.31 -0.22; Mo(s) 1.99 1.71 -0.28; Mo(s) -1.03 1.71 -0.13; Mo(s) 2.40 -1.67 -0.08; Mo(s) 0.50 0.29 -2.12"}}, "doubts": ["Some of these results are doubtful; see the notes after them."], "notes_on_the_results": {"doubts": ["MoO(NH2)Cl4* has a moment in r²SCAN+rVV10 that differs from rev-vdW-DF2's by over 2 μB, so that energy may include the slab's own magnetism.", "MoO(HCl)(NH)Cl3* has a moment in r²SCAN+rVV10 that differs from rev-vdW-DF2's by over 2 μB, so that energy may include the slab's own magnetism."]}, "run_times": ["a search for a fragment's poses with the learned potential PET-MAD (117 atoms): 1,511 s on 16 vCPUs (AMD EPYC).", "a search for a step's saddles with the learned potential PET-MAD (117 atoms): 5,318 s on 16 vCPUs (Intel Xeon).", "rev-vdW-DF2 search for a saddle and its ends in our DFT code, with the learned potential PET-MAD choosing the steps (117 atoms): 1,157 s on 16 vCPUs (AMD EPYC).", "rev-vdW-DF2 relaxation of a slab in our DFT code (108 atoms): 56 s on 16 vCPUs (AMD EPYC).", "rev-vdW-DF2 single point on a slab in our DFT code, with a search for lower electronic states, 3 runs (108 to 117 atoms): 31 to 1,487 s each on 16 vCPUs (AMD EPYC, Intel Xeon).", "r²SCAN+rVV10 single point on a slab in our DFT code, with a search for lower electronic states, 2 runs (108 to 117 atoms): 227 to 237 s each on 16 vCPUs (AMD EPYC).", "optB88-vdW single point on a slab in our DFT code, with a search for lower electronic states, 2 runs (108 to 117 atoms): 74 to 95 s each on 16 vCPUs (AMD EPYC, Intel Xeon).", "RPBE single point on a slab in our DFT code, with a search for lower electronic states, 2 runs (108 to 117 atoms): 90 to 122 s each on 16 vCPUs (Intel Xeon).", "searches for saddles and their ends with a learned potential, and not DFT (117 atoms): 59 s on one shared H100.", "rev-vdW-DF2 force constants of an adsorbate by finite differences in our DFT code, 2 runs (117 atoms): 500 to 1,154 s each on 16 vCPUs (AMD EPYC, Intel Xeon)."]}